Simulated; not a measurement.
{"molecule": "Sc(OH)(OiPr)2", "what": "How hydroxodiisopropoxoscandium ionises, takes up an electron and breaks into ions, in the gas", "formula": "C6H15O3Sc", "ligands": {"OH": "hydroxo", "OiPr": "isopropoxo"}, "about": "Each species is calculated as one molecule in vacuum, in its lowest form found. Molecules are chosen to fill series, and some have never been made.", "series": ["The ions of M(OH)(OiPr)2, in the gas", "The ions of Sc(OiPr)2X, in the gas", "The ions of Sc(OH)X2, in the gas", "Ions by the loss of OH from M(OH)(OiPr)2, in the gas", "Ions by the loss of X from Sc(OiPr)2X, in the gas", "Ions by the loss of OH from Sc(OH)X2, in the gas", "Ions by the loss of OiPr from M(OH)(OiPr)2, in the gas", "Ions by the loss of OiPr from Sc(OiPr)2X, in the gas", "Ions by the loss of X from Sc(OH)X2, in the gas"], "method": {"program": "PySCF 2.15.1, with density fitting. Our own code converges most of its orbitals, by direct minimisation, moves the atoms, and does some of its sums in a faster order.", "structures": "Relaxed in ωB97X-D3(BJ) and def2-TZVP (def2-SVP on C and H past 12 atoms), with core potentials beyond Kr, and with diffuse s and p functions for an anion. Differences of its forces gave the harmonic vibrations. Hirshfeld's charges and spins rest on spherical, spin-restricted Hartree–Fock atoms in their ground configurations, with fractional fillings.", "search": "A neutral's shapes, conformers and spins were searched with the learned potential OrbMol-v2, and then with DFT. Each ion was relaxed in its likely spins, first in def2-SVP, from the neutral's structure, from forms that the potential proposed and, with up to 8 atoms, from stretched and bent ones. It's the lowest form that any start reached, even if its bonds changed. Other isomers weren't searched for, and may lie lower.", "energies": "Differences of single points on those structures, with all electrons and scalar relativity (X2C), in x2c-TZVPPall with diffuse s, p and d functions (on H, x2c-TZVPall with a diffuse s). Each electronic state is the lowest found in ωB97X-D3(BJ), and the other methods start from it. Open shells are unrestricted, and so is a singlet where that was found to lower it. The main method is ωB97M-V, whose VV10 term is added after convergence, and B2GP-PLYP is a double hybrid. Each species has the spin that is lowest in ωB97M-V, unless all three other functionals put another lower. PBE0, and r²SCAN more so, tend to spread a hole or an extra electron too widely, which makes such ions too stable. An anion counts only if it holds its electron, in ωB97M-V and at its own structure, since the energy of one that doesn't depends on the basis.", "shared_terms": "Every method's value includes the same spin–orbit shift, from two-component X2C with Boettger's screening, in a split-valence basis, with 30% exact and 70% non-collinear Slater exchange, whose spin part is scaled where a transition metal's spin would otherwise change. In tests that scaling itself lowered a state by up to 0.14 eV (2% of an ionisation energy), and which states had it isn't recorded. The shift can also miss much of a degenerate level's lowering, which matters most in small radicals of heavy metals. Adiabatic values and thresholds are for 0 K, with the same unscaled zero-point energies. Vertical ones have none. An affinity is positive where the anion lies below the neutral.", "neutrals_whose_search_was_refined_in_PBE0-D3(BJ)_in_dft": ["Sc(OH)(OiPr)2", "Sc(OiPr)2", "OH", "OiPr"]}, "checks_against_measurements": ["On 24 measured vertical ionisation energies of transition metals' compounds (d⁰ and d¹⁰ halides and oxides, metallocenes and two carbonyls), ωB97M-V is off by a mean of 0.22 eV (2.3%), which passes the limit of 5% that was set beforehand, as do its trends. It had no case like this one, so this counts as unchecked.", "On 23 measured adiabatic ionisation energies of transition metals' compounds (small oxides, carbonyls, Cp compounds and three monofluorides), ωB97M-V is off by a mean of 0.22 eV (2.9%), which passes the limit of 5% that was set beforehand, as do its trends. It had no case like this one, so this counts as unchecked.", "On 36 measured adiabatic electron affinities of transition metals' compounds (mostly oxides and carbonyls, with only two halides), ωB97M-V is off by a mean of 0.20 eV (9.8%), which passes the limit of 12% that was set beforehand, as do its trends. It had no case like this one, so this counts as unchecked.", "On 14 measured vertical detachment energies (two thirds of them of metal halides' closed-shell anions), ωB97M-V is off by a mean of 0.13 eV (2.7%), but that is too few to judge. It gave no value for 1 more. Its mean signed error is -2.0%, and its largest is 0.22 eV. Its differences between related molecules are 17% off, and 5 of the 5 that are clearly not zero have the right sign. The other methods' mean errors are PBE0-D3(BJ) 11.1% on 14, r²SCAN-D4 15.0% on 14, B2GP-PLYP-D3(BJ) 5.4% on 14, CCSD(T) 1.2% on 14.", "On 16 measured thresholds of dissociative ionisation (of halomethanes, three hydrides and three carbonyls), ωB97M-V is off by a mean of 0.25 eV (2.1%), which passes the limit of 3% that was set beforehand, as do its trends. It had no case like this one, so this counts as unchecked.", "Vertical affinities and the other thresholds have no check of their own."], "check_of_the_search": "120 of these molecules, of up to 25 atoms, were drawn at random and calculated again from other starts, with twice the search. Of 63 main-group ones, 59 kept their ionisation energies and adiabatic affinity within 0.05 eV (about 0.5% of an ionisation energy), and in 1 a value changed by over 0.2 eV or only one search found the ion. Of 57 with a transition metal, 54 kept their ionisation energies and adiabatic affinity within 0.05 eV (about 0.5% of an ionisation energy), and in none a value changed by over 0.2 eV or only one search found the ion.", "check_in_a_second_code": "Psi4 1.11 repeated ωB97M-V's single points for 56 small molecules drawn at random, from its own first guess and with no search for the electronic state. Of 99 adiabatic ionisation energies and affinities, 88 agree within 0.02 eV (about 0.2% of an ionisation energy, or 1% of an affinity), and 9 differ by over 0.1 eV. In 8 of those Psi4's total energies are the higher, as they would be if it stopped in a higher state. The median difference is 0.3 meV. ", "ionisation": {"vertical_ionisation_energy": {"eV": {"ωB97M-V": 9.45, "PBE0-D3(BJ)": 8.9, "r²SCAN-D4": 8.5, "B2GP-PLYP-D3(BJ)": 9.59}, "agreement": "They agree on its sign, and span 1.09 eV (12% of ωB97M-V's).", "of_which_eV": {"spin–orbit": 0.0}}, "adiabatic_ionisation_energy": {"eV": {"ωB97M-V": 8.73, "PBE0-D3(BJ)": 8.54, "r²SCAN-D4": 8.39, "B2GP-PLYP-D3(BJ)": 8.83}, "agreement": "They agree on its sign, and span 0.44 eV (5% of ωB97M-V's).", "of_which_eV": {"zero-point": -0.02, "spin–orbit": 0.0}}, "the_ion's_relaxation_from_the_neutral's_structure_in_ωB97M-V_eV": -0.7, "the_orbital_that_is_emptied_in_ωB97M-V": {"percent_on": {"O 2p": 70, "C 2p": 14, "H 1s": 11}, "rms_radius_Å": 2.0, "without_that_electron_it_is_a": "doublet"}}, "attachment": {"adiabatic_electron_affinity": {"eV": {"ωB97M-V": 0.2, "PBE0-D3(BJ)": 0.35, "r²SCAN-D4": 0.42, "B2GP-PLYP-D3(BJ)": 0.24}, "agreement": "They agree on its sign, and span 0.22 eV (110% of ωB97M-V's).", "of_which_eV": {"zero-point": 0.06, "spin–orbit": 0.0}}, "anion's_vertical_detachment_energy": {"eV": {"ωB97M-V": 0.5, "PBE0-D3(BJ)": 0.64, "r²SCAN-D4": 0.64, "B2GP-PLYP-D3(BJ)": 0.57}, "agreement": "They agree on its sign, and span 0.14 eV (28% of ωB97M-V's).", "of_which_eV": {"spin–orbit": 0.0}}, "the_extra_electron's_orbital_in_the_relaxed_anion_in_ωB97M-V": {"percent_on": {"Sc 4s": 40, "Sc 3d": 28, "beyond the free atoms' filled and partly filled shells": 28}, "rms_radius_Å": 2.5, "without_that_electron_it_is_a": "singlet"}, "notes": ["At the neutral's structure, Sc(OH)(OiPr)2⁻ isn't bound in these calculations, so no vertical affinity is given."]}, "breaking": {"a_threshold_is": "The least energy that an electron has to bring, for two parts at rest in their lowest forms. An ion can appear later than that, since no barrier or rate of breaking is calculated, and attachment happens only at the molecule's resonances, which aren't calculated either. A negative threshold means that the step gives out energy. To break a bond into neutrals or an ion pair, an electron usually has to excite the molecule first, which can take several eV more than the energy given. Only the breaks that are listed were calculated, and another, such as one within a ligand or the loss of H2 or HX, may need less.", "breaks": [{"parts": [{"species": "Sc(OiPr)2", "name": "diisopropoxoscandium", "spins": {"Sc(OiPr)2": "doublet", "Sc(OiPr)2⁺": "singlet", "Sc(OiPr)2⁻": "singlet"}, "in_ωB97M-V_eV": {"adiabatic ionisation energy": 5.52, "adiabatic electron affinity": 0.69}}, {"species": "OH", "name": "hydroxyl radical", "spins": {"OH": "doublet", "OH⁺": "triplet", "OH⁻": "singlet"}, "in_ωB97M-V_eV": {"adiabatic ionisation energy": 12.98, "adiabatic electron affinity": 1.7}}], "thresholds": [{"bond dissociation energy at 0 K": "Sc(OH)(OiPr)2 → Sc(OiPr)2 + OH", "eV": {"ωB97M-V": 5.4, "PBE0-D3(BJ)": 5.21, "r²SCAN-D4": 5.25, "B2GP-PLYP-D3(BJ)": 5.42}, "agreement": "They agree on its sign, and span 0.21 eV (4% of ωB97M-V's).", "of_which_eV": {"zero-point": -0.1, "spin–orbit": 0.0}}, {"dissociative ionisation": "e⁻ + Sc(OH)(OiPr)2 → Sc(OiPr)2⁺ + OH + 2 e⁻", "eV": {"ωB97M-V": 10.92, "PBE0-D3(BJ)": 10.73, "r²SCAN-D4": 10.69, "B2GP-PLYP-D3(BJ)": 10.94}, "agreement": "They agree on its sign, and span 0.25 eV (2% of ωB97M-V's).", "of_which_eV": {"zero-point": -0.07, "spin–orbit": 0.0}, "dissociation_energy_of_Sc(OH)(OiPr)2⁺_into_these_in_ωB97M-V_eV": 2.19}, {"dissociative ionisation": "e⁻ + Sc(OH)(OiPr)2 → Sc(OiPr)2 + OH⁺ + 2 e⁻", "eV": {"ωB97M-V": 18.37, "PBE0-D3(BJ)": 18.17, "r²SCAN-D4": 18.25, "B2GP-PLYP-D3(BJ)": 18.35}, "agreement": "They agree on its sign, and span 0.20 eV (1% of ωB97M-V's).", "of_which_eV": {"zero-point": -0.14, "spin–orbit": 0.0}, "dissociation_energy_of_Sc(OH)(OiPr)2⁺_into_these_in_ωB97M-V_eV": 9.65}, {"dissociative attachment": "e⁻ + Sc(OH)(OiPr)2 → Sc(OiPr)2⁻ + OH", "eV": {"ωB97M-V": 4.7, "PBE0-D3(BJ)": 4.64, "r²SCAN-D4": 4.74, "B2GP-PLYP-D3(BJ)": 4.78}, "agreement": "They agree on its sign, and span 0.14 eV (3% of ωB97M-V's).", "of_which_eV": {"zero-point": -0.15, "spin–orbit": 0.0}, "dissociation_energy_of_Sc(OH)(OiPr)2⁻_into_these_in_ωB97M-V_eV": 4.91}, {"dissociative attachment": "e⁻ + Sc(OH)(OiPr)2 → Sc(OiPr)2 + OH⁻", "eV": {"ωB97M-V": 3.69, "PBE0-D3(BJ)": 3.63, "r²SCAN-D4": 3.64, "B2GP-PLYP-D3(BJ)": 3.68}, "agreement": "They agree on its sign, and span 0.06 eV (2% of ωB97M-V's).", "of_which_eV": {"zero-point": -0.1, "spin–orbit": 0.0}, "dissociation_energy_of_Sc(OH)(OiPr)2⁻_into_these_in_ωB97M-V_eV": 3.9}, {"ion pair": "e⁻ + Sc(OH)(OiPr)2 → Sc(OiPr)2⁺ + OH⁻ + e⁻", "eV": {"ωB97M-V": 9.21, "PBE0-D3(BJ)": 9.16, "r²SCAN-D4": 9.08, "B2GP-PLYP-D3(BJ)": 9.21}, "agreement": "They agree on its sign, and span 0.13 eV (1% of ωB97M-V's).", "of_which_eV": {"zero-point": -0.07, "spin–orbit": 0.0}}]}, {"parts": [{"species": "Sc(OH)(OiPr)", "name": "hydroxo(isopropoxo)scandium", "spins": {"Sc(OH)(OiPr)": "doublet", "Sc(OH)(OiPr)⁺": "singlet", "Sc(OH)(OiPr)⁻": "singlet"}, "in_ωB97M-V_eV": {"adiabatic ionisation energy": 5.71, "adiabatic electron affinity": 0.67}}, {"species": "OiPr", "name": "isopropoxyl radical", "spins": {"OiPr": "doublet", "OiPr⁺": "singlet", "OiPr⁻": "singlet"}, "in_ωB97M-V_eV": {"adiabatic ionisation energy, to OiPr⁺ (rearranged)": 5.56, "adiabatic electron affinity": 1.72}, "notes": ["OiPr⁺ has 1 stretched or broken C–H bond (1.89 Å) and 1 new O–H contact at a bonding distance (0.98 Å).", "In the search's def2-SVP, the lowest form with the neutral's bonds is a triplet 4.2 eV higher, which may not be a minimum."]}], "thresholds": [{"bond dissociation energy at 0 K": "Sc(OH)(OiPr)2 → Sc(OH)(OiPr) + OiPr", "eV": {"ωB97M-V": 4.95, "PBE0-D3(BJ)": 4.77, "r²SCAN-D4": 4.79, "B2GP-PLYP-D3(BJ)": 5.06}, "agreement": "They agree on its sign, and span 0.29 eV (6% of ωB97M-V's).", "of_which_eV": {"zero-point": -0.08, "spin–orbit": 0.0}}, {"dissociative ionisation": "e⁻ + Sc(OH)(OiPr)2 → Sc(OH)(OiPr)⁺ + OiPr + 2 e⁻", "eV": {"ωB97M-V": 10.66, "PBE0-D3(BJ)": 10.5, "r²SCAN-D4": 10.42, "B2GP-PLYP-D3(BJ)": 10.81}, "agreement": "They agree on its sign, and span 0.39 eV (4% of ωB97M-V's).", "of_which_eV": {"zero-point": -0.05, "spin–orbit": 0.0}, "dissociation_energy_of_Sc(OH)(OiPr)2⁺_into_these_in_ωB97M-V_eV": 1.94}, {"dissociative ionisation": "e⁻ + Sc(OH)(OiPr)2 → Sc(OH)(OiPr) + OiPr⁺ (rearranged) + 2 e⁻", "eV": {"ωB97M-V": 10.51, "PBE0-D3(BJ)": 10.43, "r²SCAN-D4": 10.47, "B2GP-PLYP-D3(BJ)": 10.65}, "agreement": "They agree on its sign, and span 0.22 eV (2% of ωB97M-V's).", "of_which_eV": {"zero-point": -0.03, "spin–orbit": 0.0}, "dissociation_energy_of_Sc(OH)(OiPr)2⁺_into_these_in_ωB97M-V_eV": 1.79}, {"dissociative attachment": "e⁻ + Sc(OH)(OiPr)2 → Sc(OH)(OiPr)⁻ + OiPr", "eV": {"ωB97M-V": 4.28, "PBE0-D3(BJ)": 4.21, "r²SCAN-D4": 4.3, "B2GP-PLYP-D3(BJ)": 4.42}, "agreement": "They agree on its sign, and span 0.21 eV (5% of ωB97M-V's).", "of_which_eV": {"zero-point": -0.13, "spin–orbit": 0.0}, "dissociation_energy_of_Sc(OH)(OiPr)2⁻_into_these_in_ωB97M-V_eV": 4.48}, {"dissociative attachment": "e⁻ + Sc(OH)(OiPr)2 → Sc(OH)(OiPr) + OiPr⁻", "eV": {"ωB97M-V": 3.23, "PBE0-D3(BJ)": 3.15, "r²SCAN-D4": 3.12, "B2GP-PLYP-D3(BJ)": 3.28}, "agreement": "They agree on its sign, and span 0.16 eV (5% of ωB97M-V's).", "of_which_eV": {"zero-point": -0.13, "spin–orbit": 0.0}, "dissociation_energy_of_Sc(OH)(OiPr)2⁻_into_these_in_ωB97M-V_eV": 3.43}, {"ion pair": "e⁻ + Sc(OH)(OiPr)2 → Sc(OH)(OiPr)⁺ + OiPr⁻ + e⁻", "eV": {"ωB97M-V": 8.94, "PBE0-D3(BJ)": 8.87, "r²SCAN-D4": 8.75, "B2GP-PLYP-D3(BJ)": 9.04}, "agreement": "They agree on its sign, and span 0.29 eV (3% of ωB97M-V's).", "of_which_eV": {"zero-point": -0.1, "spin–orbit": 0.0}}]}], "notes": ["In ωB97M-V the lowest dissociative ionisation here is e⁻ + Sc(OH)(OiPr)2 → Sc(OH)(OiPr) + OiPr⁺ (rearranged) + 2 e⁻, at 10.51 eV. Another is lower in r²SCAN-D4.", "Of the thresholds given, the lowest whose ion keeps its own bonds is e⁻ + Sc(OH)(OiPr)2 → Sc(OH)(OiPr)⁺ + OiPr + 2 e⁻, at 10.66 eV.", "In ωB97M-V the lowest dissociative attachment here is e⁻ + Sc(OH)(OiPr)2 → Sc(OH)(OiPr) + OiPr⁻, at 3.23 eV. It's the lowest in the other methods too."]}, "structures": [{"species": "Sc(OH)(OiPr)2", "spin": "singlet", "in_ωB97X-D3(BJ)": {"parts": [{"part": "Sc", "count": 1, "Hirshfeld_charge_e": 0.8}, {"part": "OH", "count": 1, "distances_Å": {"Sc–O": 1.888}, "Hirshfeld_charge_e": -0.29}, {"part": "OiPr", "count": 2, "distances_Å": {"Sc–O": 1.872}, "Hirshfeld_charge_e": -0.25}], "angles_degrees": {"O–Sc–O": [118, 121]}, "zero_point_energy_eV": 5.691, "atoms_Å": "Sc 0.000 0.000 0.000; O -0.885 1.374 -0.945; H -1.339 2.065 -1.422; C -0.623 -2.815 2.654; C -1.356 -2.644 1.325; C -1.121 -3.826 0.387; O -0.946 -1.455 0.702; H -0.804 -1.947 3.306; H -0.958 -3.722 3.183; H 0.463 -2.895 2.477; H -2.442 -2.571 1.529; H -1.476 -4.768 0.834; H -0.044 -3.928 0.171; H -1.653 -3.671 -0.565; C 3.348 -1.408 1.466; C 3.192 -0.122 0.657; C 3.671 1.105 1.429; O 1.851 0.047 0.278; H 4.402 -1.588 1.734; H 2.758 -1.342 2.396; H 2.983 -2.272 0.888; H 3.800 -0.212 -0.265; H 4.737 1.017 1.695; H 3.089 1.218 2.359; H 3.536 2.015 0.824"}}, {"species": "Sc(OH)(OiPr)2⁺", "spin": "doublet", "⟨S²⟩_in_ωB97M-V": 0.75, "starts_relaxed": {"by the learned potential": 38, "by DFT": 4}, "in_ωB97X-D3(BJ)": {"parts": [{"part": "Sc", "count": 1, "Hirshfeld_charge_e": 0.9, "Hirshfeld_spin": 0.01}, {"part": "OH", "count": 1, "distances_Å": {"Sc–O": 1.836}, "Hirshfeld_charge_e": -0.21, "Hirshfeld_spin": 0.01}, {"part": "OiPr", "count": 1, "distances_Å": {"Sc–O": 1.805}, "Hirshfeld_charge_e": -0.1, "Hirshfeld_spin": 0.02}, {"part": "OiPr", "count": 1, "distances_Å": {"Sc–O": 2.145}, "Hirshfeld_charge_e": 0.41, "Hirshfeld_spin": 0.97}], "angles_degrees": {"O–Sc–O": [109, 111, 124]}, "zero_point_energy_eV": 5.667, "atoms_Å": "Sc 0.000 0.000 0.000; O 0.159 0.000 -1.829; H 0.113 -0.259 -2.753; C 0.664 -3.470 1.839; C -0.642 -2.802 1.430; C -1.384 -3.557 0.337; O -0.362 -1.472 0.981; H 1.177 -2.884 2.616; H 0.469 -4.474 2.244; H 1.331 -3.578 0.968; H -1.292 -2.698 2.315; H -1.647 -4.569 0.680; H -0.753 -3.652 -0.562; H -2.315 -3.038 0.064; C 3.388 1.794 -0.501; C 2.964 0.825 0.681; C 3.242 -0.634 0.364; O 1.635 1.107 0.837; H 4.470 1.637 -0.626; H 2.854 1.512 -1.419; H 3.186 2.839 -0.237; H 3.510 1.208 1.566; H 4.323 -0.803 0.249; H 2.755 -0.931 -0.581; H 2.879 -1.279 1.179"}}, {"species": "Sc(OH)(OiPr)2⁻", "spin": "doublet", "⟨S²⟩_in_ωB97M-V": 0.75, "starts_relaxed": {"by the learned potential": 38, "by DFT": 4}, "in_ωB97X-D3(BJ)": {"parts": [{"part": "Sc", "count": 1, "Hirshfeld_charge_e": 0.16, "Hirshfeld_spin": 0.92}, {"part": "OH", "count": 1, "distances_Å": {"Sc–O": 1.951}, "Hirshfeld_charge_e": -0.36, "Hirshfeld_spin": 0.02}, {"part": "OiPr", "count": 2, "distances_Å": {"Sc–O": 1.932}, "Hirshfeld_charge_e": -0.41, "Hirshfeld_spin": 0.03}], "angles_degrees": {"O–Sc–O": [112, 113]}, "zero_point_energy_eV": 5.629, "atoms_Å": "Sc 0.000 0.000 0.000; O -0.783 0.798 -1.599; H -1.689 0.856 -1.905; C 0.128 -3.554 0.986; C -1.177 -2.769 1.160; C -2.345 -3.477 0.463; O -1.045 -1.475 0.683; H 0.956 -3.024 1.483; H 0.051 -4.573 1.407; H 3.026 -2.828 -0.635; H -1.408 -2.739 2.249; H -2.504 -4.495 0.861; H -2.147 -3.548 -0.620; H -3.272 -2.896 0.601; C 3.103 -2.097 -1.458; C 3.058 -0.672 -0.893; C 4.236 -0.414 0.053; O 1.858 -0.447 -0.241; H 4.038 -2.287 -2.014; H 0.379 -3.631 -0.085; H 2.251 -2.258 -2.137; H 3.158 0.031 -1.752; H 5.207 -0.551 -0.457; H 4.185 -1.108 0.909; H 4.183 0.613 0.446"}}], "run_times": ["ωB97X-D3(BJ) relaxations of a neutral species, with its vibrations, and its single points in four functionals and with spin–orbit coupling, and its ions at that structure, its Hartree–Fock orbitals and its dipole in small fields, in PySCF (25 atoms): 1,123 s on 16 vCPUs (AMD EPYC).", "search over the ions' shapes, conformers and spins, with the learned potential OrbMol-v2, 4 runs (11 to 25 atoms): 86 to 161 s each on 4 vCPUs (AMD EPYC).", "ωB97X-D3(BJ) relaxations of a cation, with its vibrations, and its single points in four functionals and with spin–orbit coupling, in PySCF (25 atoms): 1,929 s on 16 vCPUs (AMD EPYC).", "ωB97X-D3(BJ) relaxations of an anion, with its vibrations, and its single points in four functionals and with spin–orbit coupling, in PySCF (25 atoms): 2,012 s on 16 vCPUs (Intel Xeon).", "ωB97X-D3(BJ) relaxations of a neutral species, with its vibrations, and its single points in four functionals and with spin–orbit coupling, and its ions at that structure, its Hartree–Fock orbitals and its dipole in small fields, in PySCF, 2 runs (14 to 23 atoms): 854 to 2,503 s each on 8 vCPUs (AMD EPYC).", "ωB97X-D3(BJ) relaxations of a cation, with its vibrations, and its single points in four functionals and with spin–orbit coupling, in PySCF, 2 runs (14 to 23 atoms): 352 to 1,317 s each on 8 vCPUs (AMD EPYC, Intel Xeon).", "ωB97X-D3(BJ) relaxations of an anion, with its vibrations, and its single points in four functionals and with spin–orbit coupling, in PySCF, 2 runs (14 to 23 atoms): 1,001 to 3,340 s each on 8 vCPUs (AMD EPYC).", "ωB97X-D3(BJ) relaxations of a neutral species, with its vibrations, and its single points in four functionals and with spin–orbit coupling, and its ions at that structure, its Hartree–Fock orbitals and its dipole in small fields, in PySCF, 2 runs (2 to 11 atoms): 21 to 657 s each on 4 vCPUs (AMD EPYC).", "ωB97X-D3(BJ) relaxations of a cation, with its vibrations, and its single points in four functionals and with spin–orbit coupling, in PySCF, 2 runs (2 to 11 atoms): 16 to 291 s each on 4 vCPUs (AMD EPYC).", "ωB97X-D3(BJ) relaxations of an anion, with its vibrations, and its single points in four functionals and with spin–orbit coupling, in PySCF, 2 runs (2 to 11 atoms): 16 to 451 s each on 4 vCPUs (AMD EPYC).", "search over shapes, conformers and spins, with the learned potential OrbMol-v2 (14 atoms): 48 s on 4 vCPUs (AMD EPYC)."]}